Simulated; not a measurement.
{"formula": "CuAuAl2O4", "space_group": "P-6m2", "property": "large polarons", "method": {"name": "r²SCAN, by Fröhlich's model and Feynman's solution of it, from the band masses, the Born charges and the vibrations at Γ", "program": "dft", "known_error": "In our tests on six simple semiconductors and halides, the electrons' coupling lay within 20% of the value that follows from measurements in five (listed by Devreese, arXiv:cond-mat/0004497) and was half of it in CuCl (whose measured phonon we took from memory), and holes, edges of d or f bands and compounds of Pb, Bi or Po weren't tested."}, "notes": ["Spin–orbit coupling is left out. Where an edge is made of the levels of Au, other than s levels, it can change that carrier's mass severalfold, and the other values change with the mass.", "Masses are in electron masses, at the polar phonons' energy from each band edge, and α is the Fröhlich coupling. The model leaves out short-range forces, which can trap a carrier whatever its α.", "The remaining notes are on the crystal's structure and ground state.", "r²SCAN binds monovalent Cu in oxides too weakly against divalent Cu and the metal, by about 0.1 eV for each Cu atom in our test against measurement. So it makes Cu₂O unstable against CuO and Cu, though the real one is stable.", "r²SCAN puts Cu's and Ag's filled d levels too high, so such a compound's gap is typically 0.8 to 1.5 eV too narrow, and can close."], "caution": "Some of these results are doubtful; see the notes after them.", "structure": {"cell": {"a": 2.875, "c": 11.766}, "sites": [["Cu", "1a", 0, 0, 0], ["Au", "1d", "1/3", "2/3", 0.5], ["Al", "2i", "2/3", "1/3", 0.2394], ["O", "2g", 0, 0, 0.158], ["O", "2h", "1/3", "2/3", 0.3198]], "relaxed_in": "r²SCAN", "starting_structure": "a calculated one from the Open Quantum Materials Database"}, "values": {"electron_frohlich_coupling": 0.722, "electron_polaron_binding_meV": 57, "electron_polaron_mass_m_e": 0.93, "hole_frohlich_coupling": 0.909, "hole_polaron_binding_meV": 75, "hole_polaron_mass_m_e": 1.2, "mean_longitudinal_polar_phonon_meV": 79}, "ground_state": {"method": "r²SCAN", "program": "dft", "energy_above_hull_meV_per_atom": 77, "magnetic_order": "none"}, "notes_on_the_results": {"notes": ["ε∞ is 6.51 and ε₀ is 10.5, and 1/ε∞ − 1/ε₀, as a mean over directions, is 0.0595. The longitudinal polar modes that screen most lie between 69 and 102 meV.", "Electrons, at Γ: the conductivity mass is 0.80, and α uses ⟨√m⟩² = 0.86. Summed over the polar modes, α is 0.72, and with a mean phonon of 78 meV the length √(ħ/2mω) is 7.6 Å. The polaron is bound by 56.6 meV, and its mass is 0.93. With the band's anisotropy, the coupling adds to the polaron's mass, to first order, as α = 0.86 would in a round band. By direction and band, the masses run from about 0.41 to 1.4 or more, so one mass stands for them only roughly.", "Holes, at L: the conductivity mass is 0.87, and α uses ⟨√m⟩² = 1.3. Summed over the polar modes, α is 0.91, and with a mean phonon of 81 meV the length √(ħ/2mω) is 6.1 Å. The polaron is bound by 74.9 meV, and its mass is 1.2. With the band's anisotropy, the coupling adds to the polaron's mass, to first order, as α = 1.65 would in a round band. By direction and band, the masses run from about 0.18 to 6.2 or more, so one mass stands for them only roughly. The band is no ellipsoid, and by a rough estimate its warping could change the polaron's mass by a tenth to a fifth.", "Each band within 0.12 eV of an edge is calculated out to 0.4 Å⁻¹ from it, and interpolated smoothly between the calculated directions. The conductivity mass is from the carriers' mean squared speed in those bands, by Boltzmann's weights. Their kT is set to two fifths of the phonons' energy, so that a parabolic band's current would be carried at that energy.", "For the coupling and the range of masses, a band is taken as a parabola in each direction, which understates α and the polaron's mass where it flattens further out. Where it doesn't reach the phonons' energy, the parabola is fitted where it comes nearest to that, and is rough. In the coupling, a split-off band counts by its Boltzmann factor at 300 K, or is left out if it's over 0.04 eV away and flat in some direction. A polaron's mass is the conductivity mass times the factor that Feynman's whole solution gives for the ellipsoid that best fits its band.", "With so narrow a calculated gap, ε∞ and a light band's mass can be far off, and the polarons' values with them."]}, "run_times": {"this_property": ["r²SCAN DFPT Γ-point phonons, permittivity and Born charges with their ground state (8 atoms, 300 k-points, further k-points of its own for the field's response): 49 s on 16 vCPUs (Intel Xeon).", "r²SCAN single point with band energies, 4 runs (8 atoms, 128 k-points): from 8 s (bands at 8 k-points) to 10 s (bands at 14 k-points) on 4 vCPUs (Intel Xeon), summing to 38 s.", "r²SCAN single point with band energies (8 atoms, 128 k-points, bands at 169 k-points): 23 s on 4 vCPUs (Intel Xeon).", "Together these used 17 vCPU-minutes."]}}